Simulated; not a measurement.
{"material": "amorphous Ge₃₁Se₆₉", "family": "infrared chalcogenide glasses", "design": {"base": "Se", "second": "Ge", "second_percent": 31, "third": null, "third_percent": 0, "fourth": null, "fourth_percent": 0}, "nominal_atomic_percent": {"Ge": 31.0, "Se": 69.0}, "method": "A learned potential (a NEP) cooled 6 melts of about 100 atoms (starting temperature 1200 K) at 0.7 K/ps, under 0.3 GPa, and another, PET-MAD, annealed them. r²SCAN+rVV10 then relaxed each glass's atoms and volume at 0 K. The melts were cooled under a load, which was chosen to bring six trial glasses near their measured densities. So fast a quench leaves more disorder than a real glass has, and the composition may really crystallise or unmix. VASP then calculated the cells in r²SCAN+rVV10 at one k-point, without spin. A cell counts as relaxed if no force is over 0.15 eV/Å. A learned potential proposes how the ions follow a strain or a field, and directions in which it slides are pinned. That can leave one cell's modulus a fifth too high. The moduli are Voigt's averages, an upper bound. Neighbours are counted within 0.4 Å of the sum of their covalent radii but not across four-membered rings, and their means are over the atoms. The mean bond length averages each kind of bond's median. The formation energy is from the elements' crystals and molecules, whose runs had their own cutoff and k-meshes, with no correction. The electrons' responses are plain r²SCAN's. The spectrum is of independent electrons on a finer mesh, with the empty bands raised by HSE06's shift. Tauc's line is fitted where α is 100,000 to 400,000 per cm. The index is at 1550 nm, from that spectrum alone. The index leaves out the defects' absorption, below the Tauc gap or under 0.25 eV in r²SCAN. A nearly gapless cell's index can be a fifth from the others'.", "check_against_measurements": {"summary": "Against measurements on chalcogenide films and glasses, this method's mean error, and its root-mean-square error in a change, were: density 3% low and 4% (32 cases, and 1 with no value); Young's modulus 14% low and 20% (32 cases); index 7% high and 11% (18 cases); dielectric constant κ 4% high and 24% (8 cases, and 2 with no value); Tauc gap 22% low and 29% (27 cases). Over amorphous materials of all sorts, they were 1% high and 2% for 50 bond lengths, and 1% high and 13% for 53 coordination numbers. Between like materials the Tauc gap did no better than predicting no change. There were too few cases to judge dielectric constant κ. No formation energy or thermal conductivity was compared.", "properties": {"density": {"bar": "met", "least_change_taken_as_resolved": "10%"}, "Young's modulus": {"bar": "missed, with an error in a change of 20%, against a bar of 13% and 44% for predicting no change", "least_change_taken_as_resolved": "22%"}, "refractive index": {"bar": "missed, with an error in a change of 11%, against a bar of 3.5% and 22% for predicting no change", "least_change_taken_as_resolved": "13%"}, "mean bond length": {"bar": "missed, with an error in a change of 2.7% among films, against a bar of 2% and 22% for predicting no change", "least_change_taken_as_resolved": "4%"}, "mean coordination number": {"bar": "missed, with an error in a change of 13% (15% among films), against a bar of 10% and 69% for predicting no change", "least_change_taken_as_resolved": "17%"}}, "failed": {"Tauc gap, between like materials": "an error in a change of 29%, against a bar of 9% and 24% for predicting no change"}}, "remarks": ["Tauc's line is fitted to the cells' mean r²SCAN spectrum of independent electrons, raised by that much, where α is 100,000 to 400,000 cm⁻¹."], "density_g_per_cm3": {"mean": 4.14, "standard_error": 0.033, "cells": 6}, "youngs_modulus_gpa": {"mean": 15.531, "standard_error": 1.11, "cells": 6}, "refractive_index": {"mean": 2.465, "standard_error": 0.019, "cells": 4}, "static_dielectric_constant": {"mean": 8.205, "standard_error": 0.179, "cells": 4}, "tauc_gap_ev": {"mean": 1.56, "standard_error": 0.148, "cells": 4}, "mean_coordination": {"mean": 2.62, "standard_error": 0.005, "cells": 6}, "mean_bond_length_angstrom": {"mean": 2.378, "standard_error": 0.001, "cells": 6}, "formation_energy_ev_per_atom": {"mean": -0.183, "standard_error": 0.002, "cells": 6}, "reuss_lower_bound_on_youngs_modulus_gpa": 13.289, "neighbours": {"Ge": {"Ge": {"number": 0.022, "median_distance_angstrom": 2.506}, "Se": {"number": 3.935, "median_distance_angstrom": 2.379}}, "Se": {"Ge": {"number": 1.768, "median_distance_angstrom": 2.379}, "Se": {"number": 0.251, "median_distance_angstrom": 2.358}}}, "spectrum": {"note": "Near and below the gap it includes the defect states that so fast a quench leaves.", "photon_energy_ev": [0.6, 1.1, 1.6, 2.1, 2.6, 3.1, 3.6, 4.1, 4.6], "epsilon_2": [0.0, 0.12, 0.301, 1.018, 2.33, 4.128, 5.186, 4.84, 5.216]}, "notes_on_the_results": {"remarks": ["HSE06's highest filled and lowest empty levels at Γ, which may be a defect's, lie 1.50, 1.33, 1.39, 0.88 eV apart in the cells. It puts the six levels on each side of the gap 0.57 eV further apart, on average, than r²SCAN does.", "The cells' own indices are 2.488, 2.433, 2.431, 2.506, and those cells' mean density is 4.131 g/cm³."]}, "run_times": ["melt and quench on a learned NEP in LAMMPS, and an anneal on PET-MAD-S 1.6, 6 runs (100 atoms): 1,072 to 1,331 s each on 4 vCPUs (AMD EPYC).", "r²SCAN+rVV10 relaxation in VASP, 6 runs (100 atoms): 404 to 2,516 s each on 16 vCPUs (AMD EPYC, Intel Xeon).", "r²SCAN response to a field in VASP, 4 runs (100 atoms): 1,483 to 2,771 s each on 16 vCPUs (AMD EPYC, Intel Xeon).", "r²SCAN+rVV10 force constants in VASP, 4 runs (100 atoms): 458 to 1,338 s each on 16 vCPUs (AMD EPYC, Intel Xeon).", "r²SCAN+rVV10 elastic constants in VASP, 6 runs (100 atoms): 740 to 1,268 s each on 16 vCPUs (AMD EPYC, Intel Xeon).", "HSE06 levels in VASP, 4 runs (100 atoms): 149 to 233 s each on 16 vCPUs (AMD EPYC).", "r²SCAN optical spectrum in VASP, 4 runs (100 atoms): 504 to 876 s each on 16 vCPUs (AMD EPYC, Intel Xeon)."]}